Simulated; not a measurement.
{"formula": "YSc2Ir9", "space_group": "R-3m", "property": "relaxed structure and formation energy", "method": {"name": "r²SCAN", "program": "our DFT code", "known_error": "On alloys and other crystals with few anions or none in our tests, it missed measured formation enthalpies by 0.05 eV per atom and volumes by 1.5% on average. Its competing phases and elements may have used any of our builds. Put on one zero, their energies agreed within 0.13 meV per atom in nine of ten, but about one magnetic run in fifty ended in another state."}, "notes": ["A learned potential took the relaxation's first steps, and DFT finished it. No distortion of lower symmetry was looked for, except any that an order of spins or orbitals brings, so the crystal may be unstable against one.", "The values with spin–orbit coupling rest on a further run, with no atom moved. All the others leave it out. In our tests on six compounds, our DFT code and VASP differed by 0.01 eV per atom on average in the coupling's effect on the formation energy.", "The hull is built from a list of measured and predicted phases of these elements, in the same method. Most of those were relaxed by a learned potential and then loosely by DFT, which in a few left the potential's cell as it was.", "In our tests the cohesive energies of 22 transition metals missed by 0.4 eV per atom on average, and a compound carries its elements' errors in proportion.", "The states at the Fermi level are averaged over about 0.1 eV.", "A label such as Ir1 counts that element's sites, in the structure's order.", "The formation energy is relative to hcp Y (ferromagnetic in r²SCAN, unlike the real metal; the moments lower that metal by about 40 meV per Y atom), hcp Sc (ferromagnetic in r²SCAN, unlike the real metal; the moments lower that metal by about 40 meV per Sc atom) and fcc Ir.", "Our list of phases has no other structure of this formula, so none was compared."], "values": {"formation_energy_eV_per_atom": -0.597, "energy_above_hull_meV_per_atom": 74, "cohesive_energy_eV_per_atom": 6.95, "band_gap_eV": 0.0, "states_at_fermi_level_per_eV_per_atom": 1.06, "unenhanced_sommerfeld_coefficient_mJ_per_K2_per_mol_of_atoms": 2.5, "density_g_per_cm3": 15.66, "volume_Å3_per_atom": 16.87, "magnetic_order": "none", "formation_energy_with_spin_orbit_eV_per_atom": -0.613, "band_gap_with_spin_orbit_eV": 0.0, "states_at_fermi_level_with_spin_orbit_per_eV_per_atom": 0.98, "dimensions_of_bonding": 3, "is_polar": false, "nearest_neighbours_Å": {"Ir–Ir": 2.59, "Sc–Ir": 2.97, "Y–Ir": 3.01}, "neighbours": {"Y": "18 Ir (6 at 3.01 and 12 at 3.39 Å) and 2 Sc at 3.59 Å", "Sc": "12 Ir (6 at 2.97, 3 at 3.09 and 3 at 3.21 Å), 3 Sc at 3.33 Å and 1 Y at 3.59 Å", "Ir1": "6 Ir at 2.62 Å and 6 Sc at 3.09 Å [icosahedron]", "Ir2": "9 Ir (6 at 2.64 and 3 at 3.01 Å) and 3 Y at 3.01 Å", "Ir3": "7 Ir (2 at 2.59, 3 at 2.62 and 2 at 2.64 Å), 3 Sc (2 at 2.97 and 1 at 3.21 Å) and 2 Y at 3.39 Å [icosahedron]"}, "lowest_mixture_of_other_formulas": [{"formula": "ScIr7", "space_group": "Fm-3m", "share_of_atoms": 0.4, "formation_energy_eV_per_atom": -0.389, "structure_is_from": "Alexandria"}, {"formula": "ScIr2", "space_group": "P6_3/mmc", "share_of_atoms": 0.35, "formation_energy_eV_per_atom": -0.848, "structure_is_from": "OQMD"}, {"formula": "YIr2", "space_group": "Fd-3m", "share_of_atoms": 0.25, "formation_energy_eV_per_atom": -0.872, "structure_is_from": "the Materials Project"}], "energy_above_that_mixture_meV_per_atom": 74}, "structure": {"cell": {"a": 5.212, "c": 25.815}, "sites": [["Y", "3a", 0, 0, 0], ["Sc", "6c", 0, 0, 0.1392], ["Ir", "3b", 0, 0, 0.5], ["Ir", "6c", 0, 0, 0.3337], ["Ir", "18h", 0.1656, 0.8344, 0.2494]], "relaxed_in": "r²SCAN", "before_relaxation": {"source": "a calculated one from the Alexandria database", "space_group": "R-3m", "cell": {"a": 5.248, "c": 25.965}, "sites": [["Y", "3a", 0, 0, 0], ["Sc", "6c", 0, 0, 0.1394], ["Ir", "3b", 0, 0, 0.5], ["Ir", "6c", 0, 0, 0.3337], ["Ir", "18h", 0.1654, 0.8346, 0.2492]]}}, "notes_on_the_results": {"notes": ["The ScIr₂ in the mixture lies 37 meV per atom below a measured form, which is in space group Fd-3m (COD 2310175).", "No lower state came from starting with parallel or opposed spins."]}, "run_times": {"relaxation_and_ground_state": ["The learned potential PET-MAD, first guess at the structure, which DFT may not use (12 atoms): 12 s on 4 vCPUs (AMD EPYC).", "Our DFT code, r²SCAN single point, 18 runs (12 atoms): from 15 s (196 k-points, light settings) to 64 s (196 k-points, spin-polarised, light settings) on 4 vCPUs (Intel Xeon), summing to 9.2 min.", "Our DFT code, r²SCAN single point, 3 runs (12 atoms, 196 k-points, spin-polarised, light settings): 36 to 42 s each on 16 vCPUs (Intel Xeon), summing to 1.9 min.", "Our DFT code, r²SCAN relaxation (12 atoms, 196 k-points, 6 steps): 8 s on 16 vCPUs (AMD EPYC).", "Our DFT code, r²SCAN single point with band energies (12 atoms, 256 k-points, bands at 150 k-points): 19 s on 16 vCPUs (Intel Xeon).", "Our DFT code, r²SCAN single point with density of states (12 atoms, 108 k-points, 864-point k-mesh for the density of states): 12 s on 16 vCPUs (Intel Xeon).", "Our DFT code, r²SCAN+SOC single point with density of states (12 atoms, 108 k-points, 864-point k-mesh for the density of states): 46 s on 16 vCPUs (Intel Xeon).", "Together these used 91 vCPU-minutes."]}}